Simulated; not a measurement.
{"formula": "Ba6Au3Sb", "space_group": "P2_1/m", "property": "Bader charges", "method": {"name": "r²SCAN, with Bader's analysis of the density", "program": "our DFT code", "known_error": "In our tests on over 100 crystals, our DFT code's and VASP's mean charges of an element differed by 0.01 e in the median, and by about 0.3 e at most, in perchlorates, where our DFT code's match a calculation with all the electrons."}, "notes": ["Sites are numbered by element in the order of the structure's list, and are given only where an element's atoms differ by 0.05 e or more.", "A Bader charge is not an oxidation state: in a salt it's usually smaller, and in an alloy it also counts how the atoms share the space.", "Our own script averages the atoms' charges, and gives any maximum of the density on a bond between two like atoms of a non-metal or metalloid to those atoms.", "Electrons between the atoms, as in an electride, count as an atom's unless the density has a maximum there.", "The values leave out spin–orbit coupling."], "structure": {"cell": {"a": 13.369, "b": 4.833, "c": 13.805, "beta": 107.85}, "sites": [["Ba", "2e", 0.0247, 0.25, 0.3888], ["Ba", "2e", 0.1045, 0.25, 0.9381], ["Ba", "2e", 0.3806, 0.25, 0.5405], ["Ba", "2e", 0.5789, 0.25, 0.9012], ["Ba", "2e", 0.696, 0.25, 0.2424], ["Ba", "2e", 0.7654, 0.25, 0.7291], ["Au", "2e", 0.0628, 0.25, 0.1658], ["Au", "2e", 0.3456, 0.25, 0.9234], ["Au", "2e", 0.816, 0.25, 0.4982], ["Sb", "2e", 0.4497, 0.25, 0.3074]], "relaxed_in": "r²SCAN", "starting_structure": "a calculated one from the Alexandria database"}, "values": {"mean_charges_e": {"Ba": 1.13, "Au": -1.62, "Sb": -1.91}, "charges_of_unlike_sites_e": {"Ba1": 1.02, "Ba2": 1.11, "Ba3": 1.21, "Ba4": 1.15, "Ba5": 1.09, "Ba6": 1.17, "Au1": -1.57, "Au2": -1.61, "Au3": -1.67}, "mean_basin_volumes_Å3": {"Ba": 35.7, "Au": 50.6, "Sb": 58.4}}, "ground_state": {"method": "r²SCAN", "program": "our DFT code", "energy_above_hull_meV_per_atom": 41, "magnetic_order": "none"}, "run_times": {"this_property": ["Our DFT code, r²SCAN single point with Bader charges (20 atoms, 100 k-points): 61 s on 16 vCPUs (Intel Xeon)."]}}